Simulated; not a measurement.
{"formula": "Zr2Co2Ir", "space_group": "Immm", "property": "magnetic ground state among collinear orders", "method": {"name": "r²SCAN", "program": "dft", "known_error": "On metals of V to Ni other than oxides and halides in our tests, it told rightly whether a magnet has a net moment or is an antiferromagnet in 82 of 96, made strong magnets' net moments 14% too large on average, and gave moments to 13 of 22 that have no magnetic order. Its competing phases and elements may have used any of our builds. Put on one zero, their energies agreed within 0.13 meV per atom in nine of ten, but about one magnetic run in fifty ended in another state."}, "notes": ["The moments are spins alone, and a site's is that within a sphere whose radius is about 0.4 of its atom's shortest bond.", "The values with spin–orbit coupling rest on a further run, with no atom moved and the spins started along c. All the others leave it out.", "r²SCAN puts the magnetic metals Cr, Fe and Co too low in energy beside many of their compounds, so one that has been made can seem unstable, most of all where that element is among its competing phases.", "Plain r²SCAN's moments in the antiferromagnetic metals that we tested were about right where the measured ones are large, but 1 to 2 μB too high where those are about 2 μB or less. Plain r²SCAN also gives moments, small or large, to many metals that have no magnetic order."], "caution": "Some of these results are doubtful; see the notes after them.", "values": {"magnetic_order": "antiferromagnetic", "kind_of_order_is_decided_in_this_method": true, "net_moment_μB_per_formula_unit": 0.0, "site_moments_μB": {"Zr": [0.05, -0.05], "Co": [0.67, -0.67]}, "with_spin_orbit": {"sizes_of_spin_moments_μB": {"Co": 0.68}}, "without_it_on_the_same_k_points": {"sizes_of_spin_moments_μB": {"Co": 0.7}}, "list_of_orders": [{"order": "the ground state's order (spins opposed in none of the Co–Co pairs at 2.66 Å and all at 4.25 Å)", "energy_meV_per_magnetic_atom": -7.4}, {"order": "spins opposed in all of the Co–Co pairs at 2.66 Å and all at 4.25 Å", "energy_meV_per_magnetic_atom": -4.5}, {"order": "parallel spins (0.2 μB on Co)", "energy_meV_per_magnetic_atom": 0}, {"order": "spins opposed in all of the Co–Co pairs at 2.66 Å and none at 4.25 Å (0.2 μB on Co)", "energy_meV_per_magnetic_atom": 0.2}]}, "structure": {"cell": {"a": 4.278, "b": 4.884, "c": 7.536}, "sites": [["Zr", "4i", 0, 0, 0.2913], ["Co", "4g", 0, 0.2732, 0], ["Ir", "2b", 0, 0.5, 0.5]], "relaxed_in": "r²SCAN", "starting_structure": "a calculated one from the Alexandria database"}, "ground_state": {"method": "r²SCAN", "program": "dft", "energy_above_hull_meV_per_atom": 154}, "notes_on_the_results": {"notes": ["By their coarse meshes of k-points, the list's energies can be several meV off.", "Spins are parallel out to 2.67 Å, and opposed in all of the Co–Co pairs at 4.28 Å and in half at 4.34 Å. The spins form alternating (101) layers, 3.7 Å apart. DFT often gives a metal weak moments that the real one lacks, so this one's may not be real.", "This is the lowest state found from 12 collinear starts. The list's distances and energies, per Co, are from rougher runs with fewer k-points, on the structure relaxed from parallel spins. With the two compared states relaxed and with the full k-points, this state lies 9.3 meV per Co below parallel spins. The list leaves out the state without moments, which lies at +0.8."]}}